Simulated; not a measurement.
{"formula": "Li4PaS4", "space_group": "C2/m", "property": "refractive index and optical absorption", "method": {"name": "r²SCAN by independent particles, moved to HSE06's gap, without excitons, local fields, phonons or spin–orbit coupling", "program": "dft", "known_error": "We have no test on magnets, and in our tests on 54 other crystals with direct gaps over 1.2 eV, it missed the refractive index measured below the gap by 3% on average."}, "notes": ["Spin–orbit coupling, which is left out, splits a partly filled f shell, and may change the gap and this spectrum markedly.", "The onsets share the error of HSE06's gap. We have no test on such magnets, and in our tests on four magnetic dioxides of actinides HSE06 missed the measured gap by 0.3 eV on average.", "The remaining notes are on the crystal's structure and ground state.", "Few compounds of Pa have been made, so a missing competing phase is likelier than usual.", "A partly filled 5f shell has several states in r²SCAN, and a calculation can end in one that is up to 0.1 eV per atom above the lowest, with another gap and another ranking of the magnetic orders. An order of the 5f electrons can distort a crystal far more here than it really does: in our tests it strained a cubic one by 3.5%.", "r²SCAN puts the filled 5f levels of protactinium too high and the empty ones too low, so the real gap may be much wider than r²SCAN's.", "With spin–orbit coupling a gap in r²SCAN is usually too narrow, so it needn't be nearer the real one than the gap without.", "r²SCAN can choose the wrong magnetic order, or give one to a crystal that really has none."], "caution": "Some of these results are doubtful; see the notes after them.", "values": {"refractive_index_at_long_wavelengths": 1.95, "electronic_permittivity": 3.81, "refractive_index_at_589_nm": 2.01, "refractive_index_at_589_nm_by_polarisation": {"at 27° from a": 1.94, "at 62° from c": 2.04, "along b": 2.07}, "birefringence_at_long_wavelengths": 0.106, "birefringence_at_589_nm": 0.128, "abbe_number": null, "onset_of_direct_absorption_at_1_per_μm_eV": 2.79, "onset_above_band_gap_eV": 0.32, "onset_of_direct_absorption_at_10_per_μm_eV": 5.39, "direct_absorption_at_589_nm_per_μm": 0, "efficiency_of_an_ideal_solar_cell_0.5_μm_thick_by_direct_absorption_percent": 4.9}, "structure": {"cell": {"a": 18.575, "b": 4.065, "c": 6.56, "beta": 124.8}, "sites": [["Li", "4i", 0.0941, 0.5, 0.5471], ["Li", "4i", 0.3099, 0, 0.6957], ["Pa", "2a", 0, 0, 0], ["S", "4i", 0.1518, 0, 0.46], ["S", "4i", 0.437, 0, 0.1393]], "relaxed_in": "r²SCAN", "starting_structure": "a calculated one from the Alexandria database"}, "ground_state": {"method": "r²SCAN", "program": "dft", "energy_above_hull_meV_per_atom": 2, "magnetic_order": "antiferromagnetic"}, "notes_on_the_results": {"notes": ["Every transition is moved up by 1.66 eV, which makes the least direct gap 2.49 eV, as in HSE06. The band gap in HSE06 is 2.46 eV, and without phonons nothing is absorbed between the two.", "The transition across r²SCAN's least direct gap is forbidden or nearly so: its Kane energy 2|p|²/m is under 0.01 eV. No transition at that point up to 3.0 eV higher has a mean Kane energy of 1 eV.", "Some polarisation reaches 1 per μm at 2.77 eV, and each has done so by 3.11 eV. But they don't all reach it at once until 3.38 eV.", "Up to 9 eV, the mean ε₂, smoothed by 0.1 eV, has peaks of 0.23 at 2.9 eV, 0.67 at 3.6 eV and 6.2 at 7.3 eV.", "The mean index rises by 0.0548 from 656 to 486 nm, for an Abbe number of 18.5, which doesn't count, since the crystal absorbs at or near those wavelengths.", "Sunlight (AM1.5G) offers 6.7 mA/cm² above the band gap of 2.46 eV, of which a film 500 nm thick on a mirror, with no reflection at its front, absorbs 2.5. With only the radiative loss of a perfect absorber with that gap, a film's efficiency would be 4.9%. That is as uncertain as the absorption near the edge.", "The shift exceeds the gap that it corrects, so the strength of the absorption near the edge is uncertain. Where that absorption is strong, the index is uncertain too, even at long wavelengths. In a magnet one shift for all transitions is crude, and those within an ion's own shell, which colour many such crystals, are missing. With Pa, spin–orbit coupling could lower the edge by anything from almost nothing to about 1.2 eV, and no value from this spectrum is corrected for that. If p, d or f levels of Pa form a band edge, spin–orbit coupling mixes them, which can brighten a weak or forbidden transition, though not one that parity forbids, and can shrink the spread between polarisations. r²SCAN misplaces the f levels of Pa, so the transitions from or to them are unreliable.", "The remaining notes are on the crystal's structure and ground state.", "The crystal's relaxation moved far from the starting structure.", "The ground state's moments on protactinium are the spins alone, without the orbital moments that spin–orbit coupling brings. The real moments on protactinium, and their order, may be quite different, or they may vanish."]}, "run_times": {"this_property": ["HSE06 single point with band energies, 2 runs (18 atoms, 3×3×3 k-mesh, bands at 8 k-points, spin-polarised): 11 to 15 min each on 16 vCPUs (Intel Xeon).", "PBEsol+U single point, with its SCF unconverged (18 atoms, 8 k-points, spin-polarised): 46 s on 4 vCPUs (Intel Xeon).", "PBEsol+U single point, 2 runs (18 atoms, 8 k-points, spin-polarised): 9 to 90 s each on 4 vCPUs (Intel Xeon).", "PBEsol+U search for the lowest filling of the orbitals (18 atoms, 8 k-points, spin-polarised, light settings): 2.0 min on 4 vCPUs (Intel Xeon).", "r²SCAN single point with independent-particle optics, 2 runs (18 atoms, 120 k-points, spin-polarised): 26 s (1 k-point for the optics, 51 empty bands) and 28 min (100 empty bands, k·p interpolation between the k-points) on 16 vCPUs (AMD EPYC).", "Together these used 15 vCPU-hours."]}}